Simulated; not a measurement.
{"formula": "AgCuPO4", "space_group": "P2_1/c", "property": "refractive index and optical absorption", "method": {"name": "r²SCAN by independent particles, moved to HSE06's gap, without excitons, local fields, phonons or spin–orbit coupling", "program": "dft", "known_error": "We have no test on magnets, and in our tests on 54 other crystals with direct gaps over 1.2 eV, it missed the refractive index measured below the gap by 3% on average."}, "notes": ["The onsets share the error of HSE06's gap. In our tests on nine magnetic oxides of copper, HSE06's gap was always wider than the measured one, by 1.4 eV on average.", "Coordinates of k are in the reciprocal axes of the conventional cell.", "The remaining notes are on the crystal's structure and ground state.", "r²SCAN binds monovalent Cu in oxides too weakly against divalent Cu and the metal, by about 0.1 eV for each Cu atom in our test against measurement. So it makes Cu₂O unstable against CuO and Cu, though the real one is stable.", "r²SCAN can choose the wrong magnetic order, or give one to a crystal that really has none."], "caution": "Some of these results are doubtful; see the notes after them.", "structure": {"cell": {"a": 7.865, "b": 5.594, "c": 7.535, "beta": 98.68}, "sites": [["Ag", "4e", 0.0688, 0.1195, 0.3071], ["Cu", "4e", 0.4076, 0.1203, 0.6384], ["P", "4e", 0.2754, 0.6172, 0.4912], ["O", "4e", 0.1053, 0.7473, 0.4892], ["O", "4e", 0.2723, 0.0143, 0.8123], ["O", "4e", 0.3109, 0.0592, 0.1519], ["O", "4e", 0.4274, 0.6965, 0.0192]], "relaxed_in": "r²SCAN", "starting_structure": "a measured one from the Crystallography Open Database"}, "values": {"refractive_index_at_long_wavelengths": 1.95, "electronic_permittivity": 3.79, "refractive_index_at_589_nm": 2.05, "refractive_index_at_589_nm_by_polarisation": {"at 42° from c": 1.92, "at 33° from a": 2.12, "along b": 2.12}, "birefringence_at_long_wavelengths": 0.145, "birefringence_at_589_nm": 0.207, "abbe_number": 7.7, "onset_of_direct_absorption_at_1_per_μm_eV": 3.01, "onset_above_band_gap_eV": 0.02, "onset_of_direct_absorption_at_10_per_μm_eV": 3.03, "direct_absorption_at_589_nm_per_μm": 0, "efficiency_of_an_ideal_solar_cell_0.5_μm_thick_by_direct_absorption_percent": 4.3}, "ground_state": {"method": "r²SCAN", "program": "dft", "energy_above_hull_meV_per_atom": 3, "magnetic_order": "antiferromagnetic"}, "notes_on_the_results": {"notes": ["Every transition is moved up by 2.01 eV, which makes the least direct gap 3.01 eV, as in HSE06. That is also its band gap, to within 0.02 eV.", "The transition across r²SCAN's least direct gap, at the zone-boundary point k = (0, 0.5, 0), is weak: its Kane energy 2|p|²/m is 0.06 eV, as a mean over polarisations. No transition at that point up to 3.0 eV higher has a mean Kane energy of 1 eV. But absorption is strong just above that gap, so the transition across the least direct gap doesn't describe the edge.", "Up to 10 eV, the mean ε₂, smoothed, has peaks of 3.8 at 3.1 eV, 2.4 at 3.7 eV and 1.3 at 7.0 eV.", "Sunlight (AM1.5G) offers 1.9 mA/cm² above the band gap of 3.00 eV, of which a film 500 nm thick on a mirror, with no reflection at its front, absorbs 1.7. With only the radiative loss of a perfect absorber with that gap, a film's efficiency would be 4.3%. That is as uncertain as the absorption near the edge.", "The shift exceeds the gap that it corrects, so the strength of the absorption near the edge is uncertain. Where that absorption is strong, the index is uncertain too, even at long wavelengths. In a magnet one shift for all transitions is crude, and those within an ion's own shell, which colour many such crystals, are missing. Local fields, which are strong in a molecule or a molecular ion, would lower the index most along its bonds, and can halve the birefringence.", "The remaining notes are on the crystal's structure and ground state.", "Without a U, the gap in r²SCAN of a compound with moments on an open d shell can be several times too narrow."]}, "run_times": {"this_property": ["HSE06 single point with band energies (28 atoms, 24 k-points, bands at 2 k-points, spin-polarised): 2.1 min on 16 vCPUs (AMD EPYC).", "r²SCAN single point with independent-particle optics, 2 runs (28 atoms, 120 k-points, spin-polarised): 2.0 min (1 k-point for the optics, 35 empty bands) and 19 min (75 empty bands) on 16 vCPUs (AMD EPYC).", "Together these used 6.2 vCPU-hours."]}}